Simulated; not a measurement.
{"formula": "Eu3AuO6", "space_group": "P-1", "property": "infrared spectrum", "method": {"name": "PBEsol+U (U = 8.8 eV on Eu), from the harmonic vibrations at Γ and the Born charges", "program": "dft", "known_error": "In our tests of r²SCAN on 200 measured infrared and Raman lines of 41 crystals, half of the frequencies were within 1.6% and nine in ten within 7%, soft ones worst, but no intensity was compared with a measurement; none of those tests was on a magnet or was in PBEsol+U."}, "notes": ["By symmetry, the optical modes are 12Ag, seen in Raman spectra alone; and 15Au, seen in infrared spectra alone.", "Only a few kinds of bond are examined in naming a mode's motion, so it may also stretch others.", "The lines are at their harmonic, transverse frequencies. Stability away from Γ wasn't calculated. Intensities are areas, averaged over directions and for a mole of the formula as it's written. A relative one has the largest as 100, and is null where symmetry forbids the line. Only the main shares of the kinetic energy are given.", "The values leave out spin–orbit coupling.", "The remaining notes are on the crystal's structure and ground state.", "r²SCAN puts Eu's filled 4f levels too high, which narrows the gap of a compound of divalent Eu or closes it, and its volume can be 5% too small. It also binds trivalent Eu too weakly, by about 0.6 eV for each Eu atom beyond its usual error, in our test against measurement.", "Beside the open 4f shell of trivalent Ce, Eu or Yb, the gap in r²SCAN usually opens at the 4f levels, and was 4 to 8 times too narrow in our tests on five oxides.", "r²SCAN can choose the wrong magnetic order, or give one to a crystal that really has none."], "caution": "Some of these results are doubtful; see the notes after them.", "structure": {"cell": {"a": 3.732, "b": 5.598, "c": 7.016, "alpha": 91.1, "beta": 103.29, "gamma": 90.82}, "sites": [["Eu", "1a", 0, 0, 0], ["Eu", "2i", 0.3867, 0.4741, 0.7313], ["Au", "1b", 0, 0, 0.5], ["O", "2i", 0.1269, 0.7884, 0.2943], ["O", "2i", 0.16, 0.2976, 0.3833], ["O", "2i", 0.4859, 0.7456, 0.9801]], "relaxed_in": "r²SCAN", "starting_structure": "a measured one from the Crystallography Open Database"}, "values": {"infrared_active_lines": 15, "strongest_line_cm-1": 313, "its_intensity_km_per_mol": 1312, "total_intensity_km_per_mol": 7375, "highest_polar_longitudinal_frequency_cm-1": 662, "lines": [{"frequency_cm-1": 71, "symmetry": "Au", "relative_intensity": 9, "raman_active": false, "kinetic_energy": "Eu 71%, Au 16%"}, {"frequency_cm-1": 98, "symmetry": "Au", "relative_intensity": 3, "raman_active": false, "kinetic_energy": "Eu 58%, Au 39%"}, {"frequency_cm-1": 110, "symmetry": "Ag", "relative_intensity": null, "raman_active": true, "kinetic_energy": "Eu 95%"}, {"frequency_cm-1": 119, "symmetry": "Au", "relative_intensity": 5, "raman_active": false, "kinetic_energy": "Eu 61%, Au 37%"}, {"frequency_cm-1": 123, "symmetry": "Ag", "relative_intensity": null, "raman_active": true, "kinetic_energy": "Eu 90%"}, {"frequency_cm-1": 130, "symmetry": "Au", "relative_intensity": 6, "raman_active": false, "kinetic_energy": "Eu 64%, Au 30%"}, {"frequency_cm-1": 149, "symmetry": "Au", "relative_intensity": 10, "raman_active": false, "kinetic_energy": "Eu 47%, Au 46%"}, {"frequency_cm-1": 184, "symmetry": "Ag", "relative_intensity": null, "raman_active": true, "kinetic_energy": "Eu 88%"}, {"frequency_cm-1": 201, "symmetry": "Au", "relative_intensity": 4, "raman_active": false, "kinetic_energy": "Eu 82%"}, {"frequency_cm-1": 228, "symmetry": "Ag", "relative_intensity": null, "raman_active": true, "kinetic_energy": "O 83%, Eu 17%", "motion": "turns AuO₄ groups"}, {"frequency_cm-1": 279, "symmetry": "Ag", "relative_intensity": null, "raman_active": true, "kinetic_energy": "O 99%", "motion": "turns AuO₄ groups"}, {"frequency_cm-1": 279, "symmetry": "Au", "relative_intensity": 48, "raman_active": false, "kinetic_energy": "O 81%", "motion": "bends AuO₄ groups"}, {"frequency_cm-1": 302, "symmetry": "Au", "relative_intensity": 80, "raman_active": false, "kinetic_energy": "O 90%", "motion": "stretches Eu–O"}, {"frequency_cm-1": 313, "symmetry": "Au", "relative_intensity": 100, "raman_active": false, "kinetic_energy": "O 91%", "motion": "stretches Eu–O"}, {"frequency_cm-1": 336, "symmetry": "Ag", "relative_intensity": null, "raman_active": true, "kinetic_energy": "O 95%", "motion": "turns AuO₄ groups"}, {"frequency_cm-1": 353, "symmetry": "Au", "relative_intensity": 26, "raman_active": false, "kinetic_energy": "O 95%", "motion": "bends AuO₄ groups"}, {"frequency_cm-1": 354, "symmetry": "Ag", "relative_intensity": null, "raman_active": true, "kinetic_energy": "O 100%", "motion": "stretches Eu–O"}, {"frequency_cm-1": 370, "symmetry": "Au", "relative_intensity": 15, "raman_active": false, "kinetic_energy": "O 98%", "motion": "bends AuO₄ groups"}, {"frequency_cm-1": 386, "symmetry": "Ag", "relative_intensity": null, "raman_active": true, "kinetic_energy": "O 99%", "motion": "stretches Eu–O"}, {"frequency_cm-1": 400, "symmetry": "Au", "relative_intensity": 55, "raman_active": false, "kinetic_energy": "O 91%", "motion": "bends AuO₄ groups"}, {"frequency_cm-1": 407, "symmetry": "Ag", "relative_intensity": null, "raman_active": true, "kinetic_energy": "O 99%", "motion": "bends AuO₄ groups"}, {"frequency_cm-1": 452, "symmetry": "Au", "relative_intensity": 91, "raman_active": false, "kinetic_energy": "O 96%", "motion": "stretches Eu–O"}, {"frequency_cm-1": 551, "symmetry": "Au", "relative_intensity": 76, "raman_active": false, "kinetic_energy": "O 90%", "motion": "stretches Au–O antisymmetrically"}, {"frequency_cm-1": 555, "symmetry": "Ag", "relative_intensity": null, "raman_active": true, "kinetic_energy": "O 99%", "motion": "stretches Eu–O"}, {"frequency_cm-1": 584, "symmetry": "Ag", "relative_intensity": null, "raman_active": true, "kinetic_energy": "O 100%", "motion": "stretches Au–O antisymmetrically"}, {"frequency_cm-1": 620, "symmetry": "Au", "relative_intensity": 31, "raman_active": false, "kinetic_energy": "O 92%", "motion": "stretches Au–O antisymmetrically"}, {"frequency_cm-1": 630, "symmetry": "Ag", "relative_intensity": null, "raman_active": true, "kinetic_energy": "O 100%", "motion": "stretches Au–O symmetrically"}]}, "ground_state": {"method": "r²SCAN", "program": "dft", "energy_above_hull_meV_per_atom": 0, "magnetic_order": "ferromagnetic"}, "notes_on_the_results": {"notes": ["In r²SCAN the gap is under 0.3 eV, so the crystal was relaxed again in PBEsol+U, with a U of 8.8 eV on Eu. These results are for that crystal, and the structure that is given is the one from which it began. The new cell is 1.5% smaller, and its gap on the k-mesh is 1.86 eV.", "The second strongest line, at 452 cm⁻¹, is 91% as strong as the strongest, so a small error could make them change places.", "The Born charges, as means over directions and each element's atoms, are 4.08 for Eu, 1.74 for Au and −2.33 for O. A line's dipole needn't follow from the mean Born charges, since their principal values run from 3.28 to 4.73 for Eu, from 0.13 to 2.83 for Au and from −3.11 to −1.49 for O.", "The remaining notes are on the crystal's structure and ground state.", "Its Eu has a moment of about 6 μB, which marks it as trivalent, or nearly so. The real trivalent ion has no moment in its ground state, since its orbital moment, which is left out here, cancels its spin. r²SCAN also puts its one empty majority-spin 4f level at or just above the Fermi level, which closes any real gap or makes it far too narrow."]}, "run_times": {"this_property": ["PBEsol+U single point, 4 runs (10 atoms, spin-polarised): from 5 s (40 k-points, light settings) to 20 s (72 k-points) on 4 vCPUs, summing to 57 s.", "PBEsol+U single point (10 atoms, 300 k-points, spin-polarised): 18 s on 16 vCPUs (AMD EPYC).", "PBEsol+U search for the lowest filling of the orbitals, 2 runs (10 atoms, 16 k-points, spin-polarised, light settings): 5 to 51 s each on 4 vCPUs.", "PBEsol+U relaxation (10 atoms, 72 k-points, spin-polarised, 6 steps): 12 s on 16 vCPUs (Intel Xeon).", "PBEsol+U single point with band energies, 2 runs (10 atoms, 300 k-points, spin-polarised): 13 s (bands at 21 k-points) and 21 s (bands at 197 k-points) on 16 vCPUs (AMD EPYC).", "PBEsol+U DFPT Γ-point phonons, permittivity and Born charges with their ground state (10 atoms, 108 k-points, 648-point k-mesh for the field's response in a reduced basis, spin-polarised): 10 min on 32 vCPUs (AMD EPYC).", "Together these used 5.9 vCPU-hours."]}}